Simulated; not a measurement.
{"formula": "Na3Sc2(BO3)3", "space_group": "R-3c", "property": "Bader charges", "method": {"name": "r²SCAN, with Bader's analysis of the density", "program": "our DFT code", "known_error": "In our tests on over 100 crystals, our DFT code's and VASP's mean charges of an element differed by 0.01 e in the median, and by about 0.3 e at most, in perchlorates, where our DFT code's match a calculation with all the electrons."}, "notes": ["A Bader charge is not an oxidation state: in a salt it's usually smaller, and in an alloy it also counts how the atoms share the space.", "Our own script averages the atoms' charges, and gives any maximum of the density on a bond between two like atoms of a non-metal or metalloid to those atoms.", "The remaining notes are on the crystal's structure and ground state.", "The gap in r²SCAN is typically 20 to 30% too narrow, by our tests."], "structure": {"cell": {"a": 8.579, "c": 20.017}, "sites": [["Na", "18e", 0.3326, 0, 0.25], ["Sc", "12c", 0, 0, 0.1726], ["B", "18e", 0.6597, 0, 0.25], ["O", "18e", 0.8207, 0, 0.25], ["O", "36f", 0.0303, 0.2204, 0.1251]], "relaxed_in": "r²SCAN", "starting_structure": "a measured one from the Crystallography Open Database"}, "values": {"mean_charges_e": {"Na": 0.89, "Sc": 2.15, "B": 2.41, "O": -1.58}, "mean_basin_volumes_Å3": {"Na": 9.0, "Sc": 8.4, "B": 1.7, "O": 16.9}}, "ground_state": {"method": "r²SCAN", "program": "our DFT code", "energy_above_hull_meV_per_atom": 4, "magnetic_order": "none"}, "notes_on_the_results": {"notes": ["The basins leave out 5% of the cell, where the density is under 0.001 electrons per bohr³."]}, "run_times": {"this_property": ["Our DFT code, r²SCAN single point with Bader charges (34 atoms, 98 k-points): 17 s on 16 vCPUs (AMD EPYC)."]}}